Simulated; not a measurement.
{"formula": "Fe7SnN2", "space_group": "P4/mmm", "property": "surface energy and work function", "of": {"face": "(1 0 1)", "termination": "half a plane of FeSn, with Fe2N at 0.86 Å beneath it as cut"}, "method": {"name": "r²SCAN on a slab", "program": "dft", "known_error": "In our r²SCAN tests on four faces of Fe and Ni, work functions were 0.25 to 1.0 eV too low, and Fe's mean surface energy matched measurement; other magnets' are untested."}, "notes": ["The slab was started in the crystal's magnetic order, and no other was tried at the face.", "The surface stress is rough: in our test on one face of a metal, it went from 0.8 to 1.9 N/m with the mesh and the thickness.", "The moments are sizes, for each element's outermost atoms, however deep those lie. Each is within a sphere whose radius is about 0.4 of its atom's shortest bond, so a change in that bond at the face changes the value by that alone.", "The cut leaves half of one plane on each side, and a face that ends in a whole plane can have very different values.", "The slab is bare and stoichiometric. A learned potential (PET-OMat) chose its cut and starting positions, from which r²SCAN relaxed it. A reconstruction may have been missed, and no other thickness was tried.", "The values leave out spin–orbit coupling.", "The remaining notes are on the crystal's structure and ground state.", "The search of magnetic orders also led to another form, with space group P4/mmm and 11.73 Å³ per atom, which is 5 meV per atom lower.", "r²SCAN can give a metal moments that are too large, or that the real one lacks, and can choose the wrong order."], "values": {"surface_energy_J_per_m2": 1.51, "work_function_eV": 4.29, "tensile_surface_stress_averaged_over_directions_N_per_m": 1.1, "outer_atoms_move_out_from_slab_middle_A": {"Fe": -0.35, "Sn": 0.11}, "moment_within_spheres_of_topmost_atoms_μB": {"Fe": 2.87}, "their_moment_within_spheres_in_the_crystal_μB": {"Fe": 2.51}}, "structure": {"cell": {"a": 3.87, "c": 7.703}, "sites": [["Fe", "1a", 0, 0, 0], ["Fe", "1b", 0, 0, 0.5], ["Fe", "1c", 0.5, 0.5, 0], ["Fe", "4i", 0, 0.5, 0.2364], ["Sn", "1d", 0.5, 0.5, 0.5], ["N", "2g", 0, 0, 0.2478]], "relaxed_in": "r²SCAN", "starting_structure": "a calculated one, made by putting other elements into a structure from the Materials Project or the Crystallography Open Database and relaxing it with the learned potential PET-OMat", "slab": {"atoms": 60, "thickness_A": 10.4, "surface_cell": {"a": 7.74, "b": 8.62, "gamma": 90.0}}}, "ground_state": {"method": "r²SCAN", "program": "dft", "energy_above_hull_meV_per_atom": 94, "magnetic_order": "ferromagnetic"}, "notes_on_the_results": {"notes": ["The cut breaks 42.0 Fe–Fe (2.66 to 2.80 Å), 18.0 Fe–Sn (2.74 to 2.80 Å) and 9.0 Fe–N (1.91 to 1.94 Å) bonds per nm², for the two new faces together.", "Another cut of this face gives 1.55 J/m², as the mean of its two sides.", "Another cut of this face gives 1.48 J/m², as the mean of its two sides."]}, "run_times": {"this_property": ["The learned potential PET-OMat, first guess at the structure, which DFT may not use (10 atoms): 8 s on 4 vCPUs (AMD EPYC).", "The learned potential PET-OMat, screening and relaxations of candidate slabs, 3 runs (at most 96 atoms): from 38 s (1 face) to 3.4 min (12 faces) on 16 vCPUs, summing to 5.0 min.", "r²SCAN relaxation in a fixed cell, 5 runs (spin-polarised, cell with vacuum): from 1.9 min (20 atoms, 100 k-points, 6 steps) to 22 min (60 atoms, 25 k-points, 12 steps) on 16 vCPUs (Intel Xeon), summing to 35 min.", "r²SCAN single point, 9 runs (spin-polarised): from 28 s (10 atoms, 1,764 k-points) to 6.7 min (30 atoms, 98 k-points, cell with vacuum) on 16 vCPUs (Intel Xeon), summing to 26 min.", "Together these used 18 vCPU-hours.", "These runs were for 5 cuts of its faces together."]}}